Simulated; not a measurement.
{"formula": "CaGe2", "space_group": "P6_3mc", "property": "surface energy and work function", "of": {"face": "(1 0 -1 1)", "terminations": ["Ca, with Ge at 0.13 Å beneath it as cut", "Ge, with Ge at 0.20 Å and Ge at 0.75 Å beneath it as cut"]}, "method": {"name": "r²SCAN on a slab", "program": "dft", "known_error": "In our r²SCAN tests, work functions were 0.2 eV too low on average and up to 0.7 (37 faces of 16 crystals), and five elements' mean surface energies within 21% of measurement; compounds' are untested."}, "notes": ["The surface stress is rough: in our test on one face of a metal, it went from 0.8 to 1.9 N/m with the mesh and the thickness.", "The cut breaks 11.7 Ca–Ge (2.99 to 3.13 Å) and 4.7 Ge–Ge (2.54 Å) bonds per nm², for the two new faces together.", "The slab's two sides differ, so its energy and stress are their means, and any pair of numbers is in the order of the terminations.", "The slab is bare and stoichiometric. A learned potential (PET-OMat) chose its cut and starting positions, from which r²SCAN relaxed it, with its middle held. A reconstruction may have been missed, and no other thickness was tried."], "values": {"mean_surface_energy_J_per_m2": 0.85, "work_function_eV": [3.4, 4.5], "mean_tensile_surface_stress_averaged_over_directions_N_per_m": 0.9, "outer_atoms_move_out_from_slab_middle_A": [{"Ca": -0.14}, {"Ge": -0.54}]}, "structure": {"cell": {"a": 4.001, "c": 10.151}, "sites": [["Ca", "2b", "1/3", "2/3", 0], ["Ge", "2a", 0, 0, 0.2077], ["Ge", "2b", "1/3", "2/3", 0.3123]], "relaxed_in": "r²SCAN", "starting_structure": "a calculated one from the Materials Project", "slab": {"atoms": 30, "thickness_A": 16.4, "surface_cell": {"a": 4.0, "b": 10.91, "gamma": 79.4}}}, "ground_state": {"method": "r²SCAN", "program": "dft", "energy_above_hull_meV_per_atom": 0, "magnetic_order": "none"}, "notes_on_the_results": {"notes": ["Another cut of this face gives 0.88 J/m², as the mean of its two sides."]}, "run_times": {"this_property": ["The learned potential PET-OMat, first guess at the structure, which DFT may not use (6 atoms): 9 s on 4 vCPUs (AMD EPYC).", "The learned potential PET-OMat, screening and relaxations of candidate slabs, 3 runs (at most 112 atoms): from 24 s (1 face) to 3.1 min (12 faces) on 16 vCPUs, summing to 4.4 min.", "r²SCAN relaxation in a fixed cell, 5 runs (cell with vacuum): from 11 s (12 atoms, 81 k-points, 4 steps) to 3.4 min (60 atoms, 18 k-points, 7 steps) on 16 vCPUs (AMD EPYC), summing to 7.0 min.", "r²SCAN single point, 6 runs: from 25 s (12 atoms, 784 k-points) to 2.3 min (60 atoms, 42 k-points, cell with vacuum) on 16 vCPUs (AMD EPYC), summing to 7.5 min.", "r²SCAN single point, 4 runs: from 17 s (6 atoms, 1,372 k-points) to 90 s (6 atoms, 1,400 k-points) on 4 vCPUs (AMD EPYC), summing to 3.5 min.", "Together these used 5.3 vCPU-hours.", "These runs were for 5 cuts of its faces together."]}}